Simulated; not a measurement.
{"formula": "Hg2NbBr5", "space_group": "I4mm", "property": "Bader charges", "method": {"name": "r²SCAN+rVV10, with Bader's analysis of the density", "program": "our DFT code", "known_error": "In our tests on over 100 crystals, our DFT code's and VASP's mean charges of an element differed by 0.01 e in the median, and by about 0.3 e at most, in perchlorates, where our DFT code's match a calculation with all the electrons."}, "notes": ["A Bader charge is not an oxidation state: in a salt it's usually smaller, and in an alloy it also counts how the atoms share the space.", "Our own script averages the atoms' charges, and gives any maximum of the density on a bond between two like atoms of a non-metal or metalloid to those atoms.", "Electrons between the atoms, as in an electride, count as an atom's unless the density has a maximum there.", "The values leave out spin–orbit coupling.", "The remaining notes are on the crystal's structure and ground state.", "Without a U, r²SCAN+rVV10 can turn an insulating oxide or halide with moments into a metal.", "r²SCAN+rVV10 can give a metal moments that are too large, or that the real one lacks, and can choose the wrong order."], "structure": {"cell": {"a": 9.4, "c": 5.814}, "sites": [["Hg", "4b", 0, 0.5, 0], ["Nb", "2a", 0, 0, 0.1455], ["Br", "2a", 0, 0, 0.5562], ["Br", "8c", 0.1821, 0.1821, 0.0448]], "relaxed_in": "r²SCAN+rVV10", "starting_structure": "a calculated one from the Alexandria database"}, "values": {"mean_charges_e": {"Hg": 0.2, "Nb": 1.96, "Br": -0.47}, "mean_basin_volumes_Å3": {"Hg": 34.5, "Nb": 13.6, "Br": 34.9}}, "ground_state": {"method": "r²SCAN+rVV10", "program": "our DFT code", "energy_above_hull_meV_per_atom": 118, "magnetic_order": "antiferromagnetic"}, "run_times": {"this_property": ["Our DFT code, r²SCAN+rVV10 single point with Bader charges (16 atoms, 180 k-points, spin-polarised): 83 s on 16 vCPUs (Intel Xeon)."]}}